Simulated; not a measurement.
{"formula": "Na3Sn2ClF6", "space_group": "R-3c", "property": "relaxed structure and ground state", "method": {"name": "r²SCAN", "program": "dft", "spin_orbit_shift_from": {"band gap": "r²SCAN+SOC", "formation energy": "r²SCAN+SOC"}, "in_general": "The crystal is relaxed with density functional theory in a plane-wave PAW code, using r²SCAN, a meta-GGA functional, with spin. DFT starts from a learned potential's guess (PET-MAD or PET-OMat) where that lies near the starting structure, and from the starting structure too where the guess goes far. A few collinear magnetic orders are tried wherever a moment survives, and the relaxation keeps the starting symmetry unless such an order lowers it. All this is at 0 K, for perfectly ordered crystals, without zero-point energy, spin–orbit coupling, a Hubbard U or long-range dispersion forces."}, "structure": {"cell": {"a": 5.722, "c": 42.993}, "sites": [["Na", "6b", 0, 0, 0], ["Na", "12c", 0, 0, 0.1844], ["Sn", "12c", 0, 0, 0.1081], ["Cl", "6a", 0, 0, 0.25], ["F", "36f", 0.0434, 0.418, 0.3069]], "relaxed_in": "r²SCAN", "starting_structure": "a calculated one from the Materials Cloud three-dimensional crystals database, as copied in the data set Massive Atomic Diversity", "before_relaxation": {"space_group": "R-3c", "cell": {"a": 5.726, "c": 43.025}, "sites": [["Na", "6b", 0, 0, 0], ["Na", "12c", 0, 0, 0.1845], ["Sn", "12c", 0, 0, 0.1072], ["Cl", "6a", 0, 0, 0.25], ["F", "36f", 0.0418, 0.4178, 0.3062]]}}, "values": {"volume_Å3_per_atom": 16.93, "density_g_per_cm3": 3.73, "formation_energy_eV_per_atom": -2.573, "cohesive_energy_eV_per_atom": 3.93, "band_gap_eV": 3.66, "least_direct_gap_eV": 3.88, "formation_energy_with_spin_orbit_eV_per_atom": -2.568, "band_gap_with_spin_orbit_eV": 3.64, "magnetic_order": "none"}, "notes_on_the_results": {"notes": ["Relaxed Na₃Sn₂ClF₆: space group R-3c, 24 atoms in the primitive cell, 16.93 Å³ per atom, 3.73 g/cm³", "Neighbours: Na1 has 6 F at 2.27 Å [NaF₆ octahedron, angles 83 to 97°]. Na2 has 6 F (3 at 2.31 and 3 at 2.45 Å) and 1 Cl at 2.82 Å. Sn has 3 F at 2.08 Å [SnF₃ trigonal pyramid]. Cl has 2 Na at 2.82 Å (180° apart). F has 1 Sn at 2.08 Å and 3 Na (1 at 2.27, 1 at 2.31 and 1 at 2.45 Å). The shortest Na–Sn distance is 3.28 Å, Na–Na 3.39 Å and Sn–Sn 3.93 Å.", "Formation energy: −2.573 eV per atom, from bcc Na (space group Im-3m), grey Sn (space group Fd-3m), Cl₂ molecules and F₂ molecules.", "Magnetism: no moments survive from a start with parallel spins.", "Band gap (r²SCAN): 3.66 eV, indirect, from the zone-boundary point k = (0, 0.5, 1) to a point near k = (0.32, 0.33, 1.12). The least direct gap is 3.88 eV, at a point near k = (0.27, 0.37, 0.93). Here k is in the reciprocal axes of the conventional cell.", "Band gap in r²SCAN, with spin–orbit coupling: 3.64 eV, against 3.66 eV without it. With it the least direct gap is 3.86 eV.", "In r²SCAN the coupling raises the formation energy by 0.005 eV per atom, to −2.568."]}, "run_times": {"this_calculation": ["The learned potential PET-MAD, first guess at the structure, which DFT may not use (24 atoms): 10 s on 4 vCPUs (Intel Xeon).", "r²SCAN single point, 3 runs (24 atoms): from 11 s (16 k-points) to 14 s (32 k-points, spin-polarised) on 4 vCPUs (AMD EPYC), summing to 38 s.", "r²SCAN relaxation (24 atoms, 32 k-points, 4 steps): 5 s on 16 vCPUs (AMD EPYC).", "r²SCAN single point with band energies, 4 runs (24 atoms, 32 k-points): from 7 s (bands at 42 k-points) to 19 s (bands at 54 k-points) on 16 vCPUs (AMD EPYC), summing to 42 s.", "r²SCAN+SOC single point with band energies (24 atoms, 16 k-points, bands at 8 k-points): 12 s on 16 vCPUs (Intel Xeon).", "Together these used 19 vCPU-minutes."]}}